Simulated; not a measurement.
{"formula": "K4Np3MoO12", "space_group": "C2/m", "property": "Bader charges", "method": {"name": "r²SCAN+U (U = 1 eV on Np and 2.7 eV on Mo), with Bader's analysis of the density", "program": "our DFT code", "known_error": "In our tests on over 100 crystals, our DFT code's and VASP's mean charges of an element differed by 0.01 e in the median, and by about 0.3 e at most, in perchlorates, where our DFT code's match a calculation with all the electrons."}, "notes": ["Sites are numbered by element in the order of the structure's list, and are given only where an element's atoms differ by 0.05 e or more.", "A Bader charge is not an oxidation state: in a salt it's usually smaller, and in an alloy it also counts how the atoms share the space.", "Our own script averages the atoms' charges, and gives any maximum of the density on a bond between two like atoms of a non-metal or metalloid to those atoms.", "The values leave out spin–orbit coupling.", "The remaining notes are on the crystal's structure and ground state.", "The ground state's moments on neptunium are the spins alone, without the orbital moments that spin–orbit coupling brings. The real moments on neptunium, and their order, may be quite different, or they may vanish.", "The gap in r²SCAN+U may be too narrow, but a U on Mo or W can also open a gap in a crystal that is really a metal.", "r²SCAN+U can choose the wrong magnetic order, or give one to a crystal that really has none.", "With a U, an order of the d orbitals can distort a crystal far more than it really does."], "values": {"mean_charges_e": {"K": 0.85, "Np": 2.78, "Mo": 2.05, "O": -1.15}, "charges_of_unlike_sites_e": {"Np1": 2.82, "Np2": 2.69, "Np3": 2.83}, "mean_basin_volumes_Å3": {"K": 17.6, "Np": 14.1, "Mo": 13.0, "O": 14.4}}, "structure": {"cell": {"a": 11.863, "b": 8.43, "c": 8.394, "beta": 134.79}, "sites": [["K", "4e", 0.25, 0.25, 0], ["K", "4f", 0.25, 0.25, 0.5], ["Np", "2a", 0, 0, 0], ["Np", "2b", 0, 0.5, 0], ["Np", "2c", 0, 0, 0.5], ["Mo", "2d", 0, 0.5, 0.5], ["O", "4g", 0, 0.2396, 0], ["O", "4h", 0, 0.243, 0.5], ["O", "4i", 0.0065, 0, 0.7552], ["O", "4i", 0.2418, 0, 0.7335], ["O", "4i", 0.2437, 0, 0.2476], ["O", "4i", 0.4969, 0, 0.2382]], "relaxed_in": "r²SCAN+U (U = 1 eV on Np and 2.7 eV on Mo)", "starting_structure": "a calculated one from the Alexandria database"}, "ground_state": {"method": "r²SCAN+U", "program": "our DFT code", "energy_above_hull_meV_per_atom": 123, "magnetic_order": "ferrimagnetic"}, "notes_on_the_results": {"notes": ["The remaining notes are on the crystal's structure and ground state.", "The crystal's relaxation began in space group Im-3m with 20 atoms in the primitive cell, and didn't keep that symmetry."]}, "run_times": {"this_property": ["Our DFT code, r²SCAN+U single point with Bader charges (20 atoms, 180 k-points, spin-polarised): 2.0 min on 16 vCPUs (Intel Xeon)."]}}